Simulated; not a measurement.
{"formula": "Y2MgRhO6", "space_group": "R3", "property": "spontaneous polarisation and its reversal", "method": {"name": "r²SCAN, by the Berry phase along a path from a relaxed non-polar structure, at 0 K", "program": "The DFT code, with our own scripts for that structure, the path, the branch and the barrier", "known_error": "In our tests on 22 ferroelectric phases, the polarisation at 0 K was typically 28% from the one measured at finite temperature and usually too high, by half or more in all five with barriers under 5 meV per atom. At worst it was 6.6 times the measured one in SrBi₂Ta₂O₉ and 3.5 times in Sn₂P₂S₆, or 1.9 and 2.3 times other published values, which we took up only after seeing those misses. No measurement tests the barrier or the field."}, "notes": ["The polarisation is the change from the reference, a non-polar structure halfway to the reversed crystal, on the one branch that the Berry phase follows over 10 points of a path from there to the crystal, which are interpolated and not relaxed. It is the charge that this route carries, and one that moves other atoms, or turns whole molecules, can give another size or the opposite sign.", "The reference was relaxed with its symmetry held, and is given with its own axes, origin and order of sites.", "The shifts of the crystal's sites run from the reference to the crystal, and are measured from the mean of the O atoms.", "The ideal field comes from the path's steepest slope of the energy against the polarisation, with the whole crystal turning over at once. Real crystals switch at far lower fields, by moving the walls between domains, if they don't break down first.", "The search went on to far references, which take a large shear, or a shift of over 1.2 Å for some atom or 0.56 Å as a root mean square.", "Of six far references that were found, DFT was given only the two that a learned potential, PET-OMat, chose after relaxing each itself. No value here is the potential's.", "References were sought only in the cell of the crystal's magnetic order. An antipolar order that needs a larger cell wasn't tried, and could lie far lower, even below the crystal.", "The remaining notes are on the crystal's structure and ground state.", "r²SCAN can choose the wrong magnetic order, or give one to a crystal that really has none."], "caution": "Some of these results are doubtful; see the notes after them.", "values": {"spontaneous_polarisation_μC_per_cm2": 53.4, "switching_barrier_upper_bound_meV_per_atom": 20.7, "polar_well_depth_upper_bound_meV_per_atom": 1.3, "ideal_switching_field_upper_bound_MV_per_cm": 22.1, "its_components_along_the_axes_μC_per_cm2": {"c": 53.4}, "quanta_between_branches_μC_per_cm2": {"c": 185}, "shifts_along_the_polarisation_Å": {"Y1": 0.5, "Y2": 0.49, "Mg": 0.18, "Rh": 0.09, "O1": 0.01, "O2": -0.01}, "reference_band_gap_eV": 0.17, "reference_energy_above_the_crystal_meV_per_atom": 1.3, "reference_structure": {"space_group": "P-1", "cell": {"a": 5.421, "b": 5.423, "c": 5.444, "alpha": 119.54, "beta": 90.89, "gamma": 118.96}, "sites": [["Y", "2i", 0.2454, 0.4988, 0.7216], ["Mg", "1a", 0, 0, 0], ["Rh", "1f", 0.5, 0, 0.5], ["O", "2i", 0.1802, 0.8664, 0.6812], ["O", "2i", 0.2501, 0.5162, 0.1401], ["O", "2i", 0.326, 0.1423, 0.3207]]}}, "structure": {"cell": {"a": 5.472, "c": 13.603}, "sites": [["Y", "3a", 0, 0, 0], ["Y", "3a", 0, 0, 0.4973], ["Mg", "3a", 0, 0, 0.2258], ["Rh", "3a", 0, 0, 0.7194], ["O", "9b", 0.0691, 0.3427, 0.7951], ["O", "9b", 0.0729, 0.7189, 0.2966]], "relaxed_in": "r²SCAN", "starting_structure": "a calculated one from the Alexandria database"}, "ground_state": {"method": "r²SCAN", "program": "dft", "energy_above_hull_meV_per_atom": 84, "magnetic_order": "antiferromagnetic"}, "notes_on_the_results": {"notes": ["The path has a hump, 43% of the way from the crystal to the reference. It may be far smaller or absent on a better path, and another route could be easier. Without the hump, the barrier would be the reference's own height.", "The path has a gap at every point that was calculated.", "A far one, in space group P-1, lies 342 meV per atom above the crystal. It gives no polarisation, since its moments aren't the crystal's.", "The remaining notes are on the crystal's structure and ground state.", "Another structure of this formula, one built by analogy with a form of La₂MgRhO₆, in space group P2_1/c, lies 63 meV per atom below the crystal.", "In its magnetic order, a distortion strains the crystal by up to 1.2% and shifts atoms by up to 0.03 Å, which is averaged out in the structure that is given.", "Without a U, the gap in r²SCAN of a compound with moments on an open d shell can be several times too narrow.", "The ground state leaves out spin–orbit coupling, which is strong on Rh, and can change or remove the moments, and with them the order and any gap."]}, "run_times": {"this_property": ["r²SCAN relaxation, 7 runs (20 atoms, spin-polarised): from 24 s (90 k-points, 2 steps) to 99 s (96 k-points, 17 steps) on 16 vCPUs (Intel Xeon), summing to 6.0 min.", "r²SCAN single point with band energies, 5 runs (20 atoms, spin-polarised): from 15 s (196 k-points, bands at 52 k-points) to 47 s (168 k-points, bands at 15 k-points) on 16 vCPUs, summing to 2.2 min.", "r²SCAN single point with Berry-phase polarisation, 12 runs (20 atoms, 75 k-points, spin-polarised): 9 to 55 s each on 16 vCPUs, summing to 4.2 min.", "The learned potential PET-OMat, screening of polarisation-switching paths (20 atoms, 6 paths): 51 s on 4 vCPUs (AMD EPYC).", "r²SCAN single point, 2 runs (20 atoms, spin-polarised): 15 s (168 k-points) and 18 s (180 k-points) on 16 vCPUs (AMD EPYC).", "Together these used 3.5 vCPU-hours."]}}